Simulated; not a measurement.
{"formula": "C23H15BrO", "space_group": "P2_1", "property": "electric field gradients and quadrupole couplings", "method": {"name": "r²SCAN+rVV10", "program": "dft", "known_error": "In our tests on 74 crystals, 83 quadrupole couplings of various elements lay typically 10% from the measured ones, and within 25% four times in five, though small ones can be far off."}, "notes": ["The gradients are for atoms at rest. Vzz is the tensor's principal value of largest size. A coupling is the size of eQVzz/h, for the isotope's tabulated quadrupole moment Q (Stone, IAEA, INDC(NDS)-0833, 2021). A site's number counts its element's sites in the structure's order.", "Our tests had no ²H. Where water or a CH₃, NH₃ or NH₄ group turns, a measured coupling is an average, and can be far smaller.", "The remaining notes are on the crystal's structure and ground state.", "In a crystal of molecules, the gap in r²SCAN+rVV10 was typically 35 to 45% narrower than by G₀W₀ in our tests."], "caution": "Some of these results are doubtful; see the notes after them.", "values": {"sites": {"C1": {"Vzz_1e21_V_per_m2": 2.96, "asymmetry": 0.24}, "C2": {"Vzz_1e21_V_per_m2": 2.9, "asymmetry": 0.11}, "C3": {"Vzz_1e21_V_per_m2": 2.99, "asymmetry": 0.35}, "C4": {"Vzz_1e21_V_per_m2": 2.29, "asymmetry": 0.34}, "C5": {"Vzz_1e21_V_per_m2": 4.4, "asymmetry": 0.07}, "C6": {"Vzz_1e21_V_per_m2": 2.81, "asymmetry": 0.17}, "C7": {"Vzz_1e21_V_per_m2": 2.67, "asymmetry": 0.33}, "C8": {"Vzz_1e21_V_per_m2": 2.94, "asymmetry": 0.37}, "C9": {"Vzz_1e21_V_per_m2": 3.04, "asymmetry": 0.17}, "C10": {"Vzz_1e21_V_per_m2": 2.24, "asymmetry": 0.31}, "C11": {"Vzz_1e21_V_per_m2": -3.47, "asymmetry": 0.09}, "C12": {"Vzz_1e21_V_per_m2": 1.66, "asymmetry": 0.22}, "C13": {"Vzz_1e21_V_per_m2": 2.9, "asymmetry": 0.08}, "C14": {"Vzz_1e21_V_per_m2": 2.04, "asymmetry": 0.04}, "C15": {"Vzz_1e21_V_per_m2": 2.49, "asymmetry": 0.23}, "C16": {"Vzz_1e21_V_per_m2": 2.32, "asymmetry": 0.41}, "C17": {"Vzz_1e21_V_per_m2": 2.97, "asymmetry": 0.32}, "C18": {"Vzz_1e21_V_per_m2": 3.01, "asymmetry": 0.21}, "C19": {"Vzz_1e21_V_per_m2": 2.33, "asymmetry": 0.11}, "C20": {"Vzz_1e21_V_per_m2": 2.27, "asymmetry": 0.4}, "C21": {"Vzz_1e21_V_per_m2": 2.69, "asymmetry": 0.43}, "C22": {"Vzz_1e21_V_per_m2": 2.54, "asymmetry": 0.09}, "C23": {"Vzz_1e21_V_per_m2": 3.43, "asymmetry": 0.9}, "H1": {"Vzz_1e21_V_per_m2": 2.84, "asymmetry": 0.06, "isotope": "2H", "quadrupole_coupling_size_MHz": 0.196, "highest_NQR_line_MHz": 0.15}, "H2": {"Vzz_1e21_V_per_m2": 2.65, "asymmetry": 0.07, "isotope": "2H", "quadrupole_coupling_size_MHz": 0.183, "highest_NQR_line_MHz": 0.141}, "H3": {"Vzz_1e21_V_per_m2": 2.89, "asymmetry": 0.06, "isotope": "2H", "quadrupole_coupling_size_MHz": 0.2, "highest_NQR_line_MHz": 0.153}, "H4": {"Vzz_1e21_V_per_m2": 2.76, "asymmetry": 0.08, "isotope": "2H", "quadrupole_coupling_size_MHz": 0.191, "highest_NQR_line_MHz": 0.147}, "H5": {"Vzz_1e21_V_per_m2": 2.69, "asymmetry": 0.08, "isotope": "2H", "quadrupole_coupling_size_MHz": 0.186, "highest_NQR_line_MHz": 0.143}, "H6": {"Vzz_1e21_V_per_m2": 2.89, "asymmetry": 0.06, "isotope": "2H", "quadrupole_coupling_size_MHz": 0.2, "highest_NQR_line_MHz": 0.153}, "H7": {"Vzz_1e21_V_per_m2": 2.85, "asymmetry": 0.08, "isotope": "2H", "quadrupole_coupling_size_MHz": 0.197, "highest_NQR_line_MHz": 0.152}, "H8": {"Vzz_1e21_V_per_m2": 2.84, "asymmetry": 0.07, "isotope": "2H", "quadrupole_coupling_size_MHz": 0.196, "highest_NQR_line_MHz": 0.151}, "H9": {"Vzz_1e21_V_per_m2": 2.92, "asymmetry": 0.09, "isotope": "2H", "quadrupole_coupling_size_MHz": 0.202, "highest_NQR_line_MHz": 0.156}, "H10": {"Vzz_1e21_V_per_m2": 2.89, "asymmetry": 0.06, "isotope": "2H", "quadrupole_coupling_size_MHz": 0.199, "highest_NQR_line_MHz": 0.153}, "H11": {"Vzz_1e21_V_per_m2": 2.88, "asymmetry": 0.06, "isotope": "2H", "quadrupole_coupling_size_MHz": 0.199, "highest_NQR_line_MHz": 0.152}, "H12": {"Vzz_1e21_V_per_m2": 2.86, "asymmetry": 0.07, "isotope": "2H", "quadrupole_coupling_size_MHz": 0.198, "highest_NQR_line_MHz": 0.152}, "H13": {"Vzz_1e21_V_per_m2": 2.84, "asymmetry": 0.07, "isotope": "2H", "quadrupole_coupling_size_MHz": 0.197, "highest_NQR_line_MHz": 0.151}, "H14": {"Vzz_1e21_V_per_m2": 2.89, "asymmetry": 0.07, "isotope": "2H", "quadrupole_coupling_size_MHz": 0.2, "highest_NQR_line_MHz": 0.153}, "H15": {"Vzz_1e21_V_per_m2": 2.83, "asymmetry": 0.08, "isotope": "2H", "quadrupole_coupling_size_MHz": 0.196, "highest_NQR_line_MHz": 0.15}, "O": {"Vzz_1e21_V_per_m2": 17.4, "asymmetry": 0.66, "isotope": "17O", "quadrupole_coupling_size_MHz": 10.8, "highest_NQR_line_MHz": 3.02}, "Br": {"Vzz_1e21_V_per_m2": 72.9, "asymmetry": 0.12, "Vzz_axis": "towards a neighbouring C", "isotope": "79Br", "quadrupole_coupling_size_MHz": 544, "highest_NQR_line_MHz": 273}}}, "structure": {"cell": {"a": 11.134, "b": 6.162, "c": 12.448, "beta": 113.11}, "sites": [["C", "2a", 0.0024, 0, 0.2799], ["C", "2a", 0.0091, 0.3655, 0.3528], ["C", "2a", 0.0429, 0.0301, 0.5979], ["C", "2a", 0.0643, 0.6729, 0.6932], ["C", "2a", 0.0838, 0.5759, 0.0572], ["C", "2a", 0.1294, 0.0202, 0.2898], ["C", "2a", 0.1379, 0.385, 0.3584], ["C", "2a", 0.1564, 0.9956, 0.5841], ["C", "2a", 0.1975, 0.2159, 0.3268], ["C", "2a", 0.1955, 0.6535, 0.696], ["C", "2a", 0.2251, 0.3257, 0.0202], ["C", "2a", 0.2273, 0.447, 0.9277], ["C", "2a", 0.2311, 0.8043, 0.6277], ["C", "2a", 0.2871, 0.4835, 0.7541], ["C", "2a", 0.2893, 0.368, 0.8561], ["C", "2a", 0.2912, 0.125, 0.0491], ["C", "2a", 0.339, 0.7618, 0.5978], ["C", "2a", 0.3594, 0.0522, 0.9855], ["C", "2a", 0.3625, 0.1724, 0.8899], ["C", "2a", 0.3861, 0.4333, 0.712], ["C", "2a", 0.4088, 0.5749, 0.6323], ["C", "2a", 0.4452, 0.1067, 0.8336], ["C", "2a", 0.4608, 0.2404, 0.7533], ["H", "2a", 0.0138, 0.676, 0.4357], ["H", "2a", 0.0112, 0.5675, 0.9674], ["H", "2a", 0.0462, 0.3458, 0.7467], ["H", "2a", 0.0348, 0.5852, 0.1176], ["H", "2a", 0.1448, 0.7199, 0.0671], ["H", "2a", 0.1774, 0.8826, 0.2695], ["H", "2a", 0.1904, 0.5345, 0.3933], ["H", "2a", 0.1917, 0.112, 0.5381], ["H", "2a", 0.1791, 0.6025, 0.9081], ["H", "2a", 0.2965, 0.2319, 0.3317], ["H", "2a", 0.2893, 0.035, 0.1233], ["H", "2a", 0.3613, 0.877, 0.5423], ["H", "2a", 0.4141, 0.9018, 0.0091], ["H", "2a", 0.4848, 0.5356, 0.6018], ["H", "2a", 0.4999, 0.9567, 0.86], ["O", "2a", 0.161, 0.3843, 0.088], ["Br", "2a", 0.4121, 0.6598, 0.3072]], "relaxed_in": "r²SCAN+rVV10", "starting_structure": "a measured one from the Crystallography Open Database"}, "ground_state": {"method": "r²SCAN+rVV10", "program": "dft", "energy_above_hull_meV_per_atom": 186, "magnetic_order": "none"}, "notes_on_the_results": {"notes": ["Among the atoms of Br, Vzz lies along 2 different directions.", "By Löwdin's projections, Br's p orbital along the axis of Vzz holds 1.22 electrons, and the two across it 1.94 each on average. These counts move charge from anions to cations, so they compare only between sites with like neighbours, and to about 0.03 electron. In our tests such counts followed large changes of a gradient, but not always those of about 10%.", "Where the asymmetry is near 1, Vzz's sign and axis say little."]}, "run_times": {"this_property": ["r²SCAN+rVV10 single point with electric field gradients (80 atoms, 54 k-points): 35 s on 16 vCPUs (AMD EPYC).", "r²SCAN+rVV10 single point (80 atoms, 54 k-points): 49 s on 16 vCPUs (AMD EPYC).", "Together these used 22 vCPU-minutes."]}}